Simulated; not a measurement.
{"formula": "Nb2Ru3Ga", "space_group": "Cmmm", "property": "orbital make-up of the electronic states", "method": {"name": "r²SCAN, with Löwdin's projections of the states", "program": "our DFT code", "known_error": "In our tests on 61 crystals, our DFT code and VASP agreed within 0.05 eV on a centre and 1 point on a share nine times in ten, but another choice of orbitals often changes a share by 10 to 60% of itself, and typically moves a centre by 0.1 eV, or by 0.3 for an early metal's d and 0.7 for a metal's p."}, "notes": ["Our DFT code projects the states on free atoms' orbitals, made orthogonal by Löwdin's method, and our own script averages over energy, so counts and shares are approximate.", "A shell's centre is the mean energy of the middle 80% of its filled states, over all its element's atoms, and its marks are the means around their 10% and 90% points. Its count includes its share of the bonds, so a formally empty shell has one too.", "Energies are from the Fermi level, and states are counted down to −12 eV, or −17 for Nb 4d, Ga 4s and Ga 4p. A shell may have gaps between its marks, so its centre is a mean and needn't be a level. Weight in a distant band can pull a mark far out, and the centre too.", "Densities of states are of both spins, and are converged to about 5%, except beside narrow peaks and in dips. Those at the Fermi level are averaged over about 0.1 eV, so beside a steep edge they take in its tail.", "The rest of the states lies in shells that aren't named, such as most elements' outer s, or in no orbital, as between the atoms. Most metals' empty p shells aren't projected on, so their neighbours' counts and shares take in part of that weight."], "structure": {"cell": {"a": 4.336, "b": 13.146, "c": 3.158}, "sites": [["Nb", "4i", 0, 0.3365, 0], ["Ru", "2c", 0.5, 0, 0.5], ["Ru", "4j", 0, 0.1653, 0.5], ["Ga", "2a", 0, 0, 0]], "relaxed_in": "r²SCAN", "starting_structure": "a calculated one from the Alexandria database"}, "values": {"filled_shells": {"Nb 4d": {"electrons_per_atom": 4.0, "centre_eV": -3.76, "lower_mark_eV": -5.6, "upper_mark_eV": -1.1}, "Ru 4d": {"electrons_per_atom": 7.3, "centre_eV": -3.44, "lower_mark_eV": -5.4, "upper_mark_eV": -1.6}, "Ga 4s": {"electrons_per_atom": 1.0, "centre_eV": -8.11, "lower_mark_eV": -9.6, "upper_mark_eV": -3.8}, "Ga 4p": {"electrons_per_atom": 2.2, "centre_eV": -4.23, "lower_mark_eV": -6.7, "upper_mark_eV": -1.6}}, "states_at_the_fermi_level_per_eV_per_atom": 0.63, "mean_states_per_eV_per_atom_in_ranges_from_the_fermi_level": {"−1.5 to 0 eV": 0.37, "−0.3 to 0 eV": 0.36, "0 to 0.3 eV": 1.03, "0 to 1.5 eV": 1.26}, "shares_at_the_fermi_level_percent": {"Ru 4d": 50, "Nb 4d": 44, "Ga 4p": 1, "Ga 4s": 1, "the rest": 3}, "states_at_the_fermi_level_per_eV_per_atom_of_its_element": {"Nb 4d": 0.83, "Ru 4d": 0.63, "Ga 4s": 0.043, "Ga 4p": 0.05}}, "ground_state": {"method": "r²SCAN", "program": "our DFT code", "energy_above_hull_meV_per_atom": 99, "magnetic_order": "none"}, "notes_on_the_results": {"notes": ["Within 1.5 eV of the Fermi level the density of states, per eV and atom and averaged over about 0.1 eV, is highest (1.70) at +0.45 eV. It stays above half of that from +0.08 to +1.48 eV. Within 1.5 eV of the Fermi level it is lowest (0.20) at −0.55 eV."]}, "run_times": {"this_property": ["Our DFT code, r²SCAN single point with density of states (6 atoms, 891 k-points, 5,376-point k-mesh for the density of states): 25 s on 16 vCPUs (Intel Xeon)."]}}